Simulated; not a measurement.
{"title": "Diffusion of Li through Zr, by vacancies", "series": ["Guests in Zr, on the host's site", "Li in elemental metals, on the host's site"], "method": "Plane-wave PAW DFT in our DFT code, in a neutral periodic cell of the ideal crystal, of fixed size, at 0 K, with no zero-point energy or spin–orbit coupling. The learned potential PET-MAD-S 1.6 proposed starting structures, and gives none of the values. r²SCAN relaxed them with quicker settings: a 2×2×2 k-mesh, a smearing of 0.2 eV, coarser grids, larger cores for a host's late metals, and plane waves that fade out around 390 eV. r²SCAN's energies are single points at those structures, on a 5×5×4 mesh (interpolated from a coarser one) with that cutoff at 390 eV and a search for lower electronic and magnetic states, and are extrapolated from a smearing of 0.1 eV to none. PBEsol, RPBE and optB86b-vdW gave single points on the coarse mesh, with spin only where r²SCAN has moments and with those structures stretched to each one's own lattice, and take r²SCAN's correction for the mesh.", "search": "The potential found 8 forms and tried 49 paths between them. r²SCAN then made 9 relaxations, screened the saddles that could matter by single points, and made 10 climbing-image elastic bands, from bent starts. No saddle's vibrations were calculated. The search allows one vacancy, within 5.8 Å of the guest, and at most one host atom on a wrong site, so it leaves out clusters of vacancies. This is diffusion through the perfect lattice, while in a real film grain boundaries are often much faster.", "definitions": "The migration barrier is the highest saddle of the lowest path found on which the guest can travel without end, over the defect's lowest form. The pair has to travel as a whole, so the vacancy must also get round the guest, or leave it and come back. A binding energy is positive where the two attract. The activation energies are the highest saddle over the lone guest on its site, with and without the cost of making the vacancy, and hold at low temperature while few guests are paired. But where a vacancy costs less than the binding energy, most guests on these sites are paired in equilibrium, so the one with equilibrium vacancies counts from the pair, and equals the migration barrier. Clusters aren't allowed for. A guest that prefers another sort of site has to pay that difference too. A removed host atom joins the host. A relaxation volume is by how much the defect would swell the crystal at a fixed shape (which the bulk modulus also assumes), and directions are on the conventional cell's three axes.", "known_errors": "Against measurements, the main method's activation energies were 7% off on average (0.23 eV, and at worst 32% too low, for Pt in Pt) for self-diffusion in 9 metals, and 6% off on average (0.22 eV, and at worst 17% too high, for Al in Zr) for 14 solutes in Ni, W, Ti and Zr. Differences between guests in one host were off by 0.28 eV, which is 74% of their mean size, and 10 of the 11 over 0.3 eV had the right sign. That misses our mark for the differences. The barrier wasn't checked apart from the other terms. In tests, a final mesh 1.6 times as dense moved 9 barriers by 0.01 eV on average (0.4% of their size, and 0.03 eV at most), and 21 vacancies' formation energies by 0.03 eV on average (1.4% of their size, and 0.13 eV at most). Cells of twice the size moved 14 barriers by 0.09 eV on average (3.0% of their size, and 0.39 eV at most), and 12 vacancies' formation energies by 0.07 eV on average (2.3% of their size, and 0.29 eV at most). VASP in our DFT code's place moved 7 barriers by 0.01 eV on average (0.3% of their size, and 0.02 eV at most), and 4 vacancies' formation energies by 0.01 eV on average (0.3% of their size, and 0.02 eV at most). The search can miss a lower path or form. Of 53 routes that a test searched again, twice as hard and with other potentials, 4 ended with a saddle or a resting form over 0.1 eV lower, and 2 with one that much higher, by up to 23% of the barrier. Binding energies are less sure in proportion. The denser mesh moved 7 of them by 0.03 eV on average (9% of their size, and 0.06 eV at most), and the larger cells moved 10 by 0.04 eV (10%, and 0.14 eV at most).", "host": {"name": "Zr", "structure": "hexagonal close-packed", "space_group": "P6_3/mmc (194)", "r²SCAN lattice constants, Å": [3.245, 3.245, 5.155], "r²SCAN bulk modulus, GPa": 95, "supercell": "96 sites, at least 12.98 Å from their images"}, "values": {"migration barrier, eV": {"r²SCAN": 0.6, "PBEsol": 0.54, "RPBE": 0.56, "optB86b-vdW": 0.53}, "vacancy's formation energy, eV": {"r²SCAN": 2.29, "PBEsol": 2.18, "RPBE": 2.05, "optB86b-vdW": 2.17}, "activation energy with equilibrium vacancies, eV": {"r²SCAN": 2.83, "PBEsol": 2.66, "RPBE": 2.56, "optB86b-vdW": 2.65}, "binding energy of the lowest pair, eV": {"r²SCAN": 0.07, "PBEsol": 0.06, "RPBE": 0.06, "optB86b-vdW": 0.05}, "activation energy at a fixed concentration of vacancies, eV": {"r²SCAN": 0.53, "PBEsol": 0.48, "RPBE": 0.51, "optB86b-vdW": 0.48}, "r²SCAN binding energy of a pair 5.59 Å apart, partly with the quicker settings, eV": -0.08, "the path's highest hop that moves the guest": {"in which": "the guest moves 3.15 Å", "its top over the lowest pair, eV": {"r²SCAN": 0.6, "PBEsol": 0.54, "RPBE": 0.55, "optB86b-vdW": 0.53}}, "directions": "That barrier is for travel within the (0 0 1) plane or any equivalent. A vacancy that goes further than 5.8 Å from the guest wasn't tried, and might open more directions at that barrier.", "migration barrier in all three dimensions (an upper bound), eV": {"r²SCAN": 0.79, "PBEsol": 0.68, "RPBE": 0.75, "optB86b-vdW": 0.68}, "agreement": "r²SCAN, PBEsol, RPBE and optB86b-vdW put the migration barrier from 0.53 to 0.60 eV, a spread of 12% of r²SCAN's value."}, "rates": {"about": "Each is log₁₀ of a rate in s⁻¹, as ν exp(−E/kT) with that functional's energy. ν is 6.5 THz, the frequency in a sine-shaped well of the limiting hop's r²SCAN height, length and mass. That leaves out the entropy and the number of equivalent hops, which can add two or more decades, and an error of 0.1 eV is 0.75 decades at 400 °C.", "one pair's passages over the highest saddle": {"100 °C": {"r²SCAN": 4.7, "PBEsol": 5.5, "RPBE": 5.2, "optB86b-vdW": 5.6}, "400 °C": {"r²SCAN": 8.3, "PBEsol": 8.8, "RPBE": 8.6, "optB86b-vdW": 8.8}, "800 °C": {"r²SCAN": 10.0, "PBEsol": 10.3, "RPBE": 10.2, "optB86b-vdW": 10.3}}, "one guest atom's, with equilibrium vacancies": {"100 °C": {"r²SCAN": -25.4, "PBEsol": -23.1, "RPBE": -21.7, "optB86b-vdW": -23.0}, "400 °C": {"r²SCAN": -8.3, "PBEsol": -7.1, "RPBE": -6.3, "optB86b-vdW": -7.0}, "800 °C": {"r²SCAN": -0.5, "PBEsol": 0.3, "RPBE": 0.8, "optB86b-vdW": 0.4}}}, "the lowest form, in r²SCAN": {"form": "The guest is on a site of Zr, 0.04 Å from its centre. Empty site: Zr (3.2 Å from the guest).", "guest's nearest atoms' distances, Å": {"Zr": [3.15, 3.15, 3.16, 3.18, 3.18, 3.21, 3.21, 3.22, 3.22, 3.27, 3.27]}, "guest's moment, μB": 0.0, "relaxation volume, Å³": -14.7, "atoms around the guest (x y z from it, Å)": "Zr 0.08 1.87 2.54; Zr -1.58 -1.01 2.54; Zr 1.65 -0.96 -2.51; Zr 0.02 1.86 -2.57; Zr -1.60 -0.95 -2.57; Zr 1.57 -2.80 0.00; Zr 3.21 0.04 0.00; Zr -1.62 2.78 -0.01; Zr -3.22 0.02 -0.01; Zr 1.67 2.81 -0.05; Zr -1.60 -2.86 -0.05"}, "the highest saddle, in r²SCAN": {"on a hop in which": "the guest moves 3.15 Å", "guest's nearest atoms' distances, Å": {"Zr": [2.9, 2.91, 2.92, 2.92, 3.58, 3.58, 3.59, 3.59]}, "guest's moment, μB": 0.0, "relaxation volume, Å³": -13.0, "atoms around the guest (x y z from it, Å)": "Zr -0.83 2.44 1.34; Zr -2.53 -0.51 1.33; Zr 2.54 0.49 -1.35; Zr 0.84 -2.46 -1.35; Zr 2.36 2.35 1.30; Zr 0.87 3.21 -1.31; Zr -0.86 -3.23 1.30; Zr -2.35 -2.37 -1.31"}, "path": {"about": "Energies here are r²SCAN's with the quicker settings, over form A, which is the lowest with the final ones. These hops can be repeated without end, and each round advances the guest by 1.62 Å along [1 0 0] on average.", "forms": {"A": {"energy, eV": 0.0, "form": "The guest is on a site of Zr, 0.04 Å from its centre. Empty site: Zr (3.2 Å from the guest)."}}, "hops": [{"from": "A", "to": "A", "in which": "the guest moves 3.15 Å", "top, eV": 0.6}, {"from": "A", "to": "A", "in which": "an atom of Zr moves 3.18 Å", "top, eV": 0.58}]}, "run_times": ["r²SCAN relaxation of the perfect supercell, in our DFT code (96 atoms): 91 s on 16 vCPUs (AMD EPYC).", "r²SCAN single points at the full cutoff, on the fine mesh with a search for lower electronic states, and on the coarse mesh, in our DFT code, 2 runs (95 to 96 atoms): 557 to 639 s each on 16 vCPUs (AMD EPYC).", "single points in PBEsol, RPBE, optB86b-vdW, in our DFT code, 2 runs (95 to 96 atoms): 147 to 154 s each on 8 vCPUs (AMD EPYC).", "relaxations of a reference crystal or molecule in each functional, in our DFT code, 4 runs (2 atoms): 6 to 13 s each on 8 vCPUs (AMD EPYC).", "a search for forms and paths with the learned potential PET-MAD-S 1.6, which only proposes structures (95 atoms): 480 s on 8 vCPUs (AMD EPYC).", "a stretch of the search for the lowest path, which is many r²SCAN relaxations and elastic bands, in our DFT code (95 atoms): 276 s on one H100.", "r²SCAN single points at the full cutoff, on the fine mesh with a search for lower electronic states, and on the coarse mesh, in our DFT code, 8 runs (95 to 96 atoms): 38 to 61 s each on one H100.", "single points in PBEsol, RPBE, optB86b-vdW, in our DFT code, 2 runs (95 to 96 atoms): 15 to 106 s each on one H100.", "a search for single sites' forms with the learned potential PET-MAD-S 1.6, which only proposes structures, 2 runs (95 to 96 atoms): 51 to 129 s each on 4 vCPUs (AMD EPYC, Intel Xeon).", "r²SCAN relaxations of one site, in our DFT code, 2 runs (95 to 96 atoms): 86 to 123 s each on 8 vCPUs (AMD EPYC)."]}